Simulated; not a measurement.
{"formula": "ZnSnF6", "space_group": "R-3", "property": "point defect", "of": {"defect": "interstitial Zn"}, "method": {"name": "HSE06 supercell at one k-point, with the atoms held where r²SCAN left them after a search in PBEsol, and corrected for its size", "program": "VASP 6.6.1, with our DFT code for the band gap and the permittivities, and pydefect 0.10.1 for the correction", "known_error": "This sort of defect wasn't checked systematically, but donors' levels deeper than 0.1 eV were 0.3 eV from measured ones on average, and anion vacancies' 0.5 eV."}, "notes": ["Charges from +2 to 0 were calculated, in a supercell of 64 atoms whose images lie 10.3 Å apart. There, at one mean-value k-point, away from Γ, VASP relaxed seven defect structures with PBEsol, and then, with r²SCAN, the best at each charge that the defect held. A relaxation stops, often at its first step in the second functional, once it is predicted to gain under 4 meV more in the first or 8 meV in the second, and that gain is counted. One that runs out of steps may have up to 50 meV left. The size correction (after Kumagai and Oba) uses a static permittivity of 5.7 to 6.4 by axis.", "VASP then ran HSE06 on three of the defect's structures and on the perfect cell, with the atoms held. Those are the states that were stable in r²SCAN or might become so, and the hybrid hasn't tested any other charge. The valence-band top is the perfect cell's highest level, moved by r²SCAN's step from its k-point to the true top, and the gap of 6.4 eV is HSE06's by our DFT code. These values leave out spin–orbit coupling, which hardly changes the ground state's gap.", "Only its likeliest places were calculated, so a lower one may have been missed. Only the nearest neighbours are listed, so longer bonds may be left out.", "The remaining notes are on the crystal's structure and ground state.", "The gap of a halide in r²SCAN is typically 25 to 35% too narrow, by our tests."], "caution": "Some of these results are doubtful; see the notes after them.", "structure": {"cell": {"a": 5.137, "c": 13.936}, "sites": [["Zn", "3a", 0, 0, 0], ["Sn", "3b", 0, 0, 0.5], ["F", "18f", 0.0037, 0.373, 0.2488]], "relaxed_in": "r²SCAN", "starting_structure": "a calculated one from the Materials Project"}, "values": {"host_band_gap_eV": 6.36, "stable_charges": [2, 0], "further_charges_may_be_stable": true, "transition_levels": [{"charges": "+2/0", "above_valence_band_eV": 4.83, "below_conduction_band_eV": 1.53}]}, "ground_state": {"method": "r²SCAN", "program": "our DFT code", "energy_above_hull_meV_per_atom": 0, "magnetic_order": "none"}, "notes_on_the_results": {"notes": ["As the Fermi level rises through the gap, the defect's charge goes from +2 to 0. (+2/0) lies 4.83 eV above the valence-band top and 1.53 eV below the conduction-band bottom. It takes more than one electron at once (negative U), and there the charge +1 lies 0.14 eV higher. No negative state was found to be stable in the gap.", "Counting from the valence-band top, the study from r²SCAN's energies, in the same gap, has (+2/0) at 4.78 eV.", "At a charge of +2, it has 6 F at 1.97 to 2.16 Å. At a charge of 0, it has 6 F at 1.99 to 2.07 Å.", "No run was made at a negative charge, since the search stops where PBEsol shows no level of the defect's own for more electrons, so such a state isn't ruled out.", "HSE06 often makes so wide a gap too narrow, by a few tenths of an eV or, in the widest, by over 2 eV, so levels may lie further from one edge or both than is given, and one just inside the true gap may be missed."]}, "run_times": {"this_property": ["Our DFT code, r²SCAN single point (8 atoms, 98 k-points): 6 s on 4 vCPUs (AMD EPYC).", "Our DFT code, HSE06 single point (8 atoms, 4×4×4 k-mesh): 11 s on 16 vCPUs (AMD EPYC).", "Our DFT code, r²SCAN single point with band energies (8 atoms, 6×6×6 k-mesh, bands at 4 k-points): 7 s on 4 vCPUs (AMD EPYC).", "Our DFT code, r²SCAN DFPT Γ-point phonons, permittivity and Born charges with their ground state (8 atoms, 98 k-points, further k-points of its own for the field's response): 11 s on 16 vCPUs (AMD EPYC).", "pydefect, finite-size charge corrections, 9 runs: 2 to 3 s each on 4 vCPUs, summing to 19 s.", "Its runs, timed or not, include those on the perfect crystal, and the semilocal search for the defect's structures."]}}